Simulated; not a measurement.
{"formula": "CsRbAgP", "space_group": "Ama2", "property": "effective masses", "method": {"name": "r²SCAN+rVV10 without spin–orbit coupling or phonons, as the bare bands' conductivity masses, averaged over each edge's carriers at 300 K", "program": "The DFT code and BoltzTraP2 26.3.1", "known_error": "In our tests against HSE06 with spin–orbit coupling, r²SCAN's mean masses were 8% off for the electrons of 12 semiconductors and 13% off for the holes of nine, which were mostly too light."}, "notes": ["A carrier's mass is the harmonic mean over directions.", "The distance to the next band is the least at one k-point, among the states within 0.1 eV of the edge.", "The remaining notes are on the crystal's structure and ground state.", "The gap in r²SCAN+rVV10 is typically 20 to 30% too narrow, by our tests."], "structure": {"cell": {"a": 6.175, "b": 7.91, "c": 10.572}, "sites": [["Cs", "4b", 0.25, 0.1419, 0], ["Rb", "4b", 0.25, 0.1425, 0.3406], ["Ag", "4a", 0, 0, 0.6726], ["P", "4b", 0.25, 0.2391, 0.6672]], "relaxed_in": "r²SCAN+rVV10", "starting_structure": "a calculated one from the Open Quantum Materials Database"}, "values": {"electron_mass_mₑ": 0.55, "electron_masses_by_direction_mₑ": {"along a": 0.4, "along c": 0.6, "along b": 0.78}, "electron_density_of_states_mass_mₑ": 0.58, "effective_density_of_conduction_states_at_300_K_per_cm3": 1.1e+19, "conduction_bottom_at": "Γ", "distance_to_the_next_conduction_band_eV": 0.32, "hole_mass_mₑ": 2.4, "hole_masses_by_direction_mₑ": {"along c": 1.6, "along b": 3.1, "along a": 3.4}, "hole_density_of_states_mass_mₑ": 2.3, "effective_density_of_valence_states_at_300_K_per_cm3": 8.8e+19, "valence_top_at": "Γ", "distance_to_the_next_valence_band_eV": 0.42}, "ground_state": {"method": "r²SCAN+rVV10", "program": "dft", "energy_above_hull_meV_per_atom": 9, "magnetic_order": "none"}, "run_times": {"this_property": ["r²SCAN+rVV10 single point with band energies, 2 runs (8 atoms, 36 k-points): 25 s (bands at 42 k-points) and 26 s (bands at 67 k-points) on 4 vCPUs (Intel Xeon).", "r²SCAN+rVV10 single point with band energies, 4 runs (8 atoms, 36 k-points): from 16 s (bands at 320 k-points) to 20 s (bands at 253 k-points) on 16 vCPUs (Intel Xeon), summing to 73 s.", "BoltzTraP2, band interpolation and Boltzmann transport (8 atoms, 6 bands, 564 irreducible k-points): 13 s on 4 vCPUs (AMD EPYC).", "Together these used 24 vCPU-minutes."]}}